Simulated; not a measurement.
{"formula": "Ca3Ce2PuP6", "space_group": "C2/m", "property": "band gap", "method": {"name": "HSE06, without phonons or spin–orbit coupling", "program": "dft", "known_error": "We have no test on such magnets, and in our tests on four magnetic dioxides of actinides HSE06 missed the measured gap by 0.3 eV on average."}, "notes": ["Whether the gap is direct is judged in the zone of the magnetic cell, which is twice as large as the crystal's primitive cell and folds its bands.", "Spin–orbit coupling, which is left out, splits the 5f bands of plutonium, and may change this gap markedly.", "HSE06 with spin–orbit coupling isn't set up here for magnets.", "The remaining notes are on the crystal's structure and ground state.", "r²SCAN leaves the 4f electron of trivalent Ce at the Fermi level, which can make an insulator a metal. A partly filled 4f shell has several states in r²SCAN, and a calculation can end in one that is up to 0.1 eV per atom above the lowest.", "A partly filled 5f shell has several states in r²SCAN, and a calculation can end in one that is up to 0.1 eV per atom above the lowest, with another gap and another ranking of the magnetic orders.", "Spin–orbit coupling, which is left out, splits the 5f bands of plutonium, and may change the band gap markedly.", "r²SCAN can choose the wrong magnetic order, or give one to a crystal that really has none."], "caution": "The crystal's structure or ground state is in some doubt; see the notes after the results.", "values": {"band_gap_eV": 0.8, "gap_type": "indirect, but nearly direct", "least_direct_gap_eV": 0.81, "band_gap_with_spin_orbit_eV": null}, "structure": {"cell": {"a": 7.139, "b": 12.374, "c": 7.065, "beta": 109.73}, "sites": [["Ca", "2a", 0, 0, 0], ["Ca", "4g", 0, 0.3327, 0], ["Ce", "4h", 0, 0.1669, 0.5], ["Pu", "2d", 0, 0.5, 0.5], ["P", "4i", 0.2477, 0, 0.7303], ["P", "8j", 0.2421, 0.3346, 0.7316]], "relaxed_in": "r²SCAN", "starting_structure": "a calculated one from the Alexandria database"}, "ground_state": {"method": "r²SCAN", "program": "dft", "energy_above_hull_meV_per_atom": 8, "band_gap_eV": 0.45, "magnetic_order": "antiferromagnetic"}, "notes_on_the_results": {"notes": ["The remaining notes are on the crystal's structure and ground state.", "The ground state's moments on plutonium are the spins alone, without the orbital moments that spin–orbit coupling brings. The real moments on plutonium, and their order, may be quite different, or they may vanish.", "Its Ce comes out tetravalent, with no moment, which is doubtful in a compound without N, O, F or Cl: in our tests Ce was trivalent in all 30 such compounds that had a gap and a measured structure, though most of their formulas ask for that. So the real crystal, if it exists, may have moments on Ce, and then a narrower gap or none, whatever the method's usual error."]}, "run_times": {"this_property": ["HSE06 single point with band energies, 2 runs (24 atoms, 18 k-points, bands at 7 k-points, spin-polarised): 36 to 68 min each on 32 vCPUs (Intel Xeon).", "PBEsol+U single point, with its SCF unconverged (24 atoms, 4 k-points, spin-polarised): 12 min on 4 vCPUs (Intel Xeon).", "PBEsol+U single point, 2 runs (24 atoms, 4 k-points, spin-polarised): 88 s to 11 min each on 4 vCPUs (Intel Xeon).", "PBEsol+U search for the lowest filling of the orbitals (24 atoms, 4 k-points, spin-polarised, light settings): 18 min on 4 vCPUs (Intel Xeon).", "Together these used 58 vCPU-hours."]}}